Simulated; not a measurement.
{"formula": "Mg3Au3Ga2", "space_group": "C2/m", "property": "electric field gradients and quadrupole couplings", "method": {"name": "r²SCAN", "program": "dft", "known_error": "These runs use's own PAW data, which differ from the ground state's."}, "notes": ["The gradients are for atoms at rest. Vzz is the tensor's principal value of largest size. A coupling is the size of eQVzz/h, for the isotope's tabulated quadrupole moment Q (Stone, IAEA, INDC(NDS)-0833, 2021). A site's number counts its element's sites in the structure's order.", "Spin–orbit coupling is left out, which can move the gradients at and beside Au. In our tests it moved some heavy elements' by next to nothing, and Bi's in Bi₂Se₃ by over half."], "caution": "Some of these results are doubtful; see the notes after them.", "structure": {"cell": {"a": 18.306, "b": 3.344, "c": 4.625, "beta": 94.34}, "sites": [["Mg", "2a", 0, 0, 0], ["Mg", "4i", 0.1196, 0, 0.5445], ["Au", "2d", 0, 0.5, 0.5], ["Au", "4i", 0.3692, 0, 0.9651], ["Ga", "4i", 0.2471, 0, 0.2545]], "relaxed_in": "r²SCAN", "starting_structure": "a calculated one from the Alexandria database"}, "values": {"sites": {"Mg1": {"Vzz_1e21_V_per_m2": -0.28, "asymmetry": 0.01, "isotope": "25Mg", "quadrupole_coupling_size_MHz": 1.34, "highest_NQR_line_MHz": 0.402}, "Mg2": {"Vzz_1e21_V_per_m2": -0.42, "asymmetry": 0.39, "isotope": "25Mg", "quadrupole_coupling_size_MHz": 2.0, "highest_NQR_line_MHz": 0.584}, "Au1": {"Vzz_1e21_V_per_m2": -2.5, "asymmetry": 0.17, "Vzz_axis": "at 48° to its shortest bond (to Mg)", "isotope": "197Au", "quadrupole_coupling_size_MHz": 33.1, "highest_NQR_line_MHz": 16.6}, "Au2": {"Vzz_1e21_V_per_m2": -11.2, "asymmetry": 0.43, "Vzz_axis": "towards a neighbouring Ga", "isotope": "197Au", "quadrupole_coupling_size_MHz": 148, "highest_NQR_line_MHz": 76.5}, "Ga": {"Vzz_1e21_V_per_m2": -6.77, "asymmetry": 0.38, "isotope": "69Ga", "quadrupole_coupling_size_MHz": 28.0, "highest_NQR_line_MHz": 14.3}}}, "ground_state": {"method": "r²SCAN", "program": "dft", "energy_above_hull_meV_per_atom": 82, "magnetic_order": "none"}, "notes_on_the_results": {"notes": ["At Au1, a coarser mesh of k-points changes the gradient by 14%.", "By Löwdin's projections in the DFT code, Au1's d orbitals hold 9.83 electrons, and dxy + dx²−y² − (dxz + dyz)/2 − dz² is 0.00, with z along the axis of Vzz; Au2's d orbitals hold 9.74 electrons, and dxy + dx²−y² − (dxz + dyz)/2 − dz² is +0.03, with z along the axis of Vzz. These counts move charge from anions to cations, so they compare only between sites with like neighbours, and to about 0.03 electron. A positive imbalance makes Vzz more positive, but uneven p orbitals, which aren't counted, often outweigh it.", "The gradient at Au1 and Au2 is less sure than the known error says. Those of linear gold(I) were 11 to 38% too small, and those of square-planar gold(III) up to 1.9 mm/s off, most of all where the measured one is near zero.", "At Mg1, Mg2 and Ga, a coarser mesh of k-points may change the gradient by up to a quarter, or by 0.04 × 10²¹ V/m² where it is small."]}, "run_times": {"this_property": ["r²SCAN single point with electric field gradients (8 atoms, 2,880 k-points): 78 s on 16 vCPUs (Intel Xeon).", "r²SCAN single point with electric field gradients on a coarser k-mesh as a check (8 atoms, 1,440 k-points): 2.7 min on 4 vCPUs (Intel Xeon).", "r²SCAN single point (8 atoms, 630 k-points): 7 s on 16 vCPUs (AMD EPYC).", "Together these used 33 vCPU-minutes."]}}